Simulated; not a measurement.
{"formula": "V2O5", "space_group": "Cc", "property": "point defect", "of": {"defect": "interstitial V"}, "method": {"name": "HSE06 supercell at one k-point, with the atoms held where r²SCAN left them after a search in PBEsol, and corrected for its size", "program": "VASP 6.6.1, with our DFT code for the band gap and the permittivities, and pydefect 0.10.1 for the correction"}, "notes": ["Charges from +5 to +1 were calculated, in a supercell of 70 atoms whose images lie 10.5 Å apart. There, at one mean-value k-point, away from Γ, VASP relaxed 29 defect structures with PBEsol, and then, with r²SCAN, the best at each charge that the defect held. A relaxation stops, often at its first step in the second functional, once it is predicted to gain under 4 meV more in the first or 8 meV in the second, and that gain is counted. One that runs out of steps may have up to 50 meV left. The size correction (after Kumagai and Oba) uses a static permittivity of 16 to 34 by axis.", "VASP then ran HSE06 on five of the defect's structures and on the perfect cell, with the atoms held. Those are the states that were stable in r²SCAN or might become so, with any other spin that lay lowest in PBEsol but that neither of the two could hold, and the hybrid hasn't tested any other charge. The valence-band top is the perfect cell's highest level, moved by r²SCAN's step from its k-point to the true top, and the gap of 3.0 eV is HSE06's by our DFT code.", "Only its likeliest places were calculated, so a lower one may have been missed. Only the nearest neighbours are listed, so longer bonds may be left out.", "In such a compound of V, HSE06's gap may be too wide as well as too narrow, and the levels' depths err with it.", "The remaining notes are on the crystal's structure and ground state.", "The gap in r²SCAN is typically 20 to 30% too narrow, by our tests."], "caution": "Some of these results are doubtful; see the notes after them.", "values": {"host_band_gap_eV": 2.98, "stable_charges": null, "transition_levels": [{"charges": "+5/+4", "above_valence_band_eV": 1.36, "below_conduction_band_eV": 1.62}, {"charges": "+4/+3", "above_valence_band_eV": 1.63, "below_conduction_band_eV": 1.35}, {"charges": "+3/+2", "above_valence_band_eV": null, "below_conduction_band_eV": null}, {"charges": "+2/+1", "above_valence_band_eV": null, "below_conduction_band_eV": null}, {"charges": "+1/0", "above_valence_band_eV": null, "below_conduction_band_eV": null}]}, "structure": {"cell": {"a": 7.603, "b": 7.31, "c": 7.568, "beta": 116.41}, "sites": [["V", "4a", 0, 0.1266, 0], ["V", "4a", 0.2024, 0.2708, 0.7061], ["O", "4a", 0.1191, 0.2632, 0.9038], ["O", "4a", 0.1623, -0.0197, 0.1732], ["O", "4a", 0.3306, 0.5039, 0.3222], ["O", "4a", 0.3906, 0.245, 0.6119], ["O", "4a", 0.5167, 0.1575, 0.0203]], "relaxed_in": "r²SCAN", "starting_structure": "a calculated one from the Open Quantum Materials Database"}, "ground_state": {"method": "r²SCAN", "program": "our DFT code", "energy_above_hull_meV_per_atom": 15, "magnetic_order": "none"}, "notes_on_the_results": {"notes": ["A carrier that is widely spread in r²SCAN isn't shown to be localised in the hybrid. In so small a cell its exchange with itself and the size correction then make its level too deep, so that isn't settled.", "As the Fermi level rises through the gap, the defect's charge seems to go from +5 to +4, then +3, then +2, then +1, then 0. (+5/+4) lies 1.36 eV above the valence-band top and 1.62 eV below the conduction-band bottom. (+4/+3) lies 1.63 eV above the valence-band top and 1.35 eV below the conduction-band bottom. (+3/+2) isn't settled, and came out 2.54 eV above the valence-band top and 0.44 eV below the conduction-band bottom. (+2/+1) isn't settled: at a charge of +1, a further electron may well be held like the one before it, but this method can't show by how much. (+1/0) isn't settled: at a charge of +1, a further electron may well be held like the one before it, but this method can't show by how much. It isn't known whether the defect can turn negative.", "Counting from the valence-band top, the study from r²SCAN's energies, in the same gap, has (+5/+4) at 1.72 eV; (+4/+3) at 1.91 eV; (+3/+2) not settled; (+2/+1) not settled; (+1/0) not settled. That study's energy at a charge of +4 isn't plain r²SCAN's, whose self-interaction tends to spread a carrier. The trapped electron's energy is taken from its orbital, as calculated in the same structure without that carrier. Not all of that study's levels are settled.", "At a charge of +3, with two unpaired electrons and 76% of the atoms' spin on two V, it has 2 O at 1.61 to 1.95 Å, and one V atom has moved 1.0 Å away from it. At a charge of +2, with one unpaired electron and 75% of the atoms' spin on three V, it has 2 O at 1.61 to 1.94 Å, and one V atom has moved 0.9 Å away from it. At a charge of +4, with one unpaired electron and 79% of the atoms' spin on one V, it has 1 O at 1.60 Å, and one V atom has moved 1.0 Å away from it. At a charge of +5, it has 4 O at 1.60 to 1.92 Å, and one V atom has moved 1.0 Å away from it.", "At a charge of +2, HSE06 leaves a force of 4.1 eV/Å, net of any in the perfect cell, on an atom, so that state might gain up to some tenths of an eV by relaxing. With self-interaction taken out, the study in r²SCAN traps an electron 1.26 eV from the conduction-band bottom, at a charge of +4. Methods can differ by half an eV or more on such a carrier, even on one structure.", "At a charge of +5 and +3 at least one starting structure didn't settle, or rearranged the whole cell, and is left out. Where V has a partly filled d or f shell, its levels are less sure, since its structures and spins come from semilocal functionals, and a hybrid too can misplace such a shell. At a charge of +5 the correction for the cell's size is 1.4 eV. It takes the charge as a point, and hasn't been tested here at so high a charge, so what rests on that state is less sure than usual.", "The remaining notes are on the crystal's structure and ground state.", "The crystal lies 15 meV per atom above another structure of this formula, one from our own calculations in space group P4/n."], "on_the_method": {"known_error": "This sort of defect wasn't checked systematically, but donors' levels deeper than 0.1 eV were 0.3 eV from measured ones on average, and anion vacancies' 0.5 eV."}}, "run_times": {"this_property": ["Our DFT code, r²SCAN single point (14 atoms, 63 k-points): 11 s on 4 vCPUs (AMD EPYC).", "Our DFT code, HSE06 single point with band energies (14 atoms, 63 k-points, bands at 2 k-points): 73 s on 16 vCPUs (AMD EPYC).", "Our DFT code, r²SCAN single point with band energies (14 atoms, 96 k-points, bands at 4 k-points): 15 s on 4 vCPUs (AMD EPYC).", "Our DFT code, r²SCAN DFPT Γ-point phonons, permittivity and Born charges with their ground state (14 atoms, 100 k-points, further k-points of its own for the field's response): 50 s on 16 vCPUs (AMD EPYC).", "pydefect, finite-size charge corrections, 44 runs: 2 to 5 s each on 4 vCPUs, summing to 1.9 min.", "Its runs, timed or not, include those on the perfect crystal, and the semilocal search for the defect's structures."]}}